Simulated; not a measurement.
{"formula": "C14H11Br2N", "space_group": "P2_1", "property": "refractive index and optical absorption", "method": {"name": "r²SCAN+rVV10 by independent particles, moved to HSE06's gap, without excitons, local fields, phonons or spin–orbit coupling", "program": "dft", "known_error": "In our tests on three crystals of molecules or rare-gas atoms the refractive index was 6 to 9% too high, partly because their relaxed cells are denser than the measured ones."}, "notes": ["Local fields, which are strong in a molecule or a molecular ion, would lower the index most along its bonds, and can halve the birefringence.", "The onsets rest on HSE06's gap, which is too narrow in such crystals, and leave out excitons, which lower a real edge and so take back much of that error, or reverse it. In our two tests, that gap lay 0.3 and 0.4 eV above the measured edge of absorption.", "Coordinates of k are in the reciprocal axes of the conventional cell.", "The remaining notes are on the crystal's structure and ground state.", "In a crystal of molecules, the gap in r²SCAN+rVV10 was typically 35 to 45% narrower than by G₀W₀ in our tests."], "values": {"refractive_index_at_long_wavelengths": 1.9, "electronic_permittivity": 3.62, "refractive_index_at_589_nm": 1.98, "refractive_index_at_589_nm_by_polarisation": {"at 20° from a": 1.66, "along b": 2.05, "at 25° from c": 2.2}, "birefringence_at_long_wavelengths": 0.456, "birefringence_at_589_nm": 0.541, "abbe_number": 14, "onset_of_direct_absorption_at_1_per_μm_eV": 3.55, "onset_above_band_gap_eV": 0.02, "onset_of_direct_absorption_at_10_per_μm_eV": 3.66, "direct_absorption_at_589_nm_per_μm": 0, "efficiency_of_an_ideal_solar_cell_0.5_μm_thick_by_direct_absorption_percent": 1.0}, "structure": {"cell": {"a": 4.049, "b": 10.912, "c": 13.451, "beta": 95.21}, "sites": [["C", "2a", -0.0024, 0, 0.2672], ["C", "2a", 0.0396, 0.7743, 0.583], ["C", "2a", 0.0581, 0.346, 0.8574], ["C", "2a", 0.0716, 0.6843, 0.6565], ["C", "2a", 0.0753, 0.8824, 0.2361], ["C", "2a", 0.0842, 0.0684, 0.3571], ["C", "2a", 0.1412, 0.2457, 0.5067], ["C", "2a", 0.2086, 0.5774, 0.7964], ["C", "2a", 0.2651, 0.4211, 0.9198], ["C", "2a", 0.2607, 0.89, 0.8356], ["C", "2a", 0.27, 0.0415, 0.4469], ["C", "2a", 0.2902, 0.1306, 0.5203], ["C", "2a", 0.3434, 0.5383, 0.8899], ["C", "2a", 0.4518, 0.7895, 0.7874], ["H", "2a", 0.0679, 0.9283, 0.7826], ["H", "2a", 0.1534, 0.8637, 0.5943], ["H", "2a", 0.147, 0.8559, 0.9008], ["H", "2a", 0.164, 0.3121, 0.5668], ["H", "2a", 0.2373, 0.8223, 0.2824], ["H", "2a", 0.3679, 0.3866, 0.9914], ["H", "2a", 0.3928, 0.9538, 0.4591], ["H", "2a", 0.3541, 0.2516, 0.1597], ["H", "2a", 0.4272, 0.9654, 0.8591], ["H", "2a", 0.4256, 0.3267, 0.2751], ["H", "2a", 0.507, 0.5956, 0.9382], ["N", "2a", 0.2464, 0.6881, 0.7492], ["Br", "2a", 0.0517, 0.6891, 0.0927], ["Br", "2a", 0.4765, 0.5957, 0.3535]], "relaxed_in": "r²SCAN+rVV10", "starting_structure": "a measured one from the Crystallography Open Database"}, "ground_state": {"method": "r²SCAN+rVV10", "program": "dft", "energy_above_hull_meV_per_atom": 201, "magnetic_order": "none"}, "notes_on_the_results": {"notes": ["Every transition is moved up by 0.67 eV, which makes the least direct gap 3.55 eV, as in HSE06. That is also its band gap, to within 0.02 eV.", "The transition across r²SCAN+rVV10's least direct gap, at the zone-boundary point k = (0.5, 0, 0), is weak: its Kane energy 2|p|²/m is 0.23 eV, as a mean over polarisations. The first transition at that point whose mean Kane energy is 1 eV or more lies 0.87 eV higher.", "Some polarisation reaches 1 per μm at 3.55 eV, and at 3.68 eV all of them do, a spread of 0.13 eV. The first polarisation lies along b and the last at 22° from c, 90° apart.", "Up to 11 eV, the mean ε₂, smoothed by 0.1 eV, has 6 peaks, of which the lowest in energy and the most prominent are 1.7 at 3.7 eV, 6.3 at 4.3 eV, 2.9 at 5.1 eV and 3.1 at 9.2 eV.", "The remaining notes are on the crystal's structure and ground state.", "Its volume ends 7% smaller than in the measured structure from which it began. The calculation leaves out thermal and zero-point expansion."]}, "run_times": {"this_property": ["HSE06 single point with band energies (56 atoms, 24 k-points, bands at 6 k-points): 64 s on 32 vCPUs (Intel Xeon).", "r²SCAN+rVV10 single point with independent-particle optics (56 atoms, 32 k-points, 226 bands, k·p interpolation between the k-points): 84 s on 16 vCPUs (Intel Xeon).", "r²SCAN+rVV10 single point with independent-particle optics (56 atoms, 32 k-points, 1 k-point for the optics, 80 empty bands): 45 s on 16 vCPUs (Intel Xeon).", "Together these used 69 vCPU-minutes."]}}